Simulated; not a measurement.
{"film": "amorphous In–Zn oxide (In:Zn = 1:1)", "defect": "two H in an oxygen vacancy", "method": "Plane-wave PAW DFT in VASP 6.6.1, with the potentials In_d, Ga_d_GW, Zn, O and H, at 450 eV, in a periodic amorphous cell of about 72 metal atoms, made self-consistent at the one k-point (¼, ¼, ¼). Each run begins with a rough one in PBEsol, which in a charged cell gives a BRMIX warning, as it starts from neutral atoms. Every run is a single point at a structure that r²SCAN relaxed in our DFT code, in a cell that a learned potential had quenched. A defect's structure is a minimum from a search about one site. It needn't be the lowest there, nor its charge the stable one. The cell has one defect for about 100 O, and a uniform background cancels any charge. Its O are matched to the perfect film's by the least movement, which also names any vacant site, and a distance from the defect is from the nearest of that site and its H. r²SCAN and LAK are meta-GGAs, and HSE06 is a screened hybrid. A shift is a core electron's binding energy, as XPS sees it, less its element's mean in the perfect cell. An initial-state shift has no hole, and is that of the depth of r²SCAN's 1s level, for the metals too. A shift with the hole comes from the cost in total energy of taking an electron from one atom's O 1s, In 3d, Ga 2p or Zn 2p shell and out of the cell, while the valence electrons relax, without spin, and the atoms and the other core electrons are held. That cost less the 1s level's depth is set against its mean over eight O, or two atoms of that metal, drawn at random from the perfect cell, and the difference is added to the initial-state shift. A defect's cell is aligned with the perfect one on the levels of the half of the atoms that lie furthest from the defect. The atoms described are any hydroxyl's O, the nearest metal to any H on metal and, where electrons are trapped, the nearby metal or pair of metals whose spheres gain most s electrons in r²SCAN. Beside an H, those must also match the metals that hold the electrons in our DFT code. If that leaves no O or no metal, the most changed one is added, which is that within 4 Å whose 1s level the defect moves most, up or down. In, Ga and Zn count as bonded to O within 2.65, 2.35 and 2.5 Å, and to H within 2.45, 2.2 and 2.25, and H to O within 1.3.", "film's_making": "The film is modelled by 7 cubic, periodic and stoichiometric cells of 162 atoms, with no surface and no hydrogen of their own. A learned potential cooled each from a melt, at 10 K/ps from 1,900 to 700 K, at no pressure. 5 more of this film's cells were dropped for beginning to crystallise. r²SCAN relaxed the cells to zero pressure, though a cube keeps a shear stress of about 1 GPa, and aged them: it put a vacancy (neutral, and +2) or a proton at each O, or a hydride beside each metal atom, relaxed, undid that and relaxed again, and kept any form that was over 0.04 eV lower with no O–O or metal–metal bond. A wider search can still find lower ones. A sputtered or ALD film isn't made so, and its structure may differ.", "known_errors": "An initial-state shift can have the wrong sign beside a defect: in our first 450 or so defects, r²SCAN's hole added 0.4 to 1.0 eV at a hydroxyl, and took 0.3 to 1.0 eV from a metal with trapped electrons, 0.2 ± 0.1 from a hydride's metal and 0.1 ± 0.2 from an O beside a vacancy. Beside a charged defect that was alone, with no free carriers, the shifts would be roughly 0.2 eV higher for each positive charge and lower for each negative one, which can be 100% of them, and that isn't added. The few drawn atoms leave the zero of the shifts with a hole unsure by about 0.04 eV, or 8% of a shift of 0.5 eV. In five defects' cells, a cutoff of 600 eV or four k-points moved r²SCAN's shifts by at most 0.01 eV, or 2% of their mean size. Between gases, such shifts were within about 5% of those of PySCF with all electrons, though each metal had only two or three gases. No larger cell was tried, and no second code has repeated a film.", "lab_check": "Against hydroxyls' measured O 1s shifts in eight crystalline hydroxides and oxyhydroxides, r²SCAN's were 14% (0.16 eV) off on average, mostly too small, which passes our bar of 25%. LAK's and HSE06's were 12% off. In amorphous InGaZnO₄, ZnGa₂O₄ and ZnAl₂O₄, seven separations of O 1s from a metal's line, less the same in that metal's own oxide, were 92% (0.23 eV) off in r²SCAN, which misses that bar, though the sources themselves scatter by 0.1 to 0.3 eV. The shifts of metal–metal bonds in GaSe and InSe had the right sign and were 33% too small, but are too few for a test. No shift at a vacancy or a hydride was checked.", "series": "XPS shifts: pairs of H in oxygen vacancies in amorphous In–Zn oxide (In:Zn = 1:1)", "cell": {"name": "cell 2, site 135", "atoms_with_no_defect": "In36 Zn36 O90", "side_Å": 12.77, "film's_density_g/cm³": 6.32}, "charge": "0", "hydrogen_is": "two H on metals", "metals_about_the_vacant_site_in_the_perfect_film": "In4", "atoms_within_4_Å_of_the_defect_or_described_below,_by_their_numbers_in_this_cell,_xyz_in_Å": "the vacant site: -0.89 -0.07 1.07; H 161: 0.00 0.00 0.00; H 162: -1.15 0.12 1.93; In 6: 1.10 0.52 1.33; In 5: -1.23 -1.54 2.64; In 34: -1.14 -1.00 -1.01; In 4: -1.99 1.84 0.82; O 74: -2.89 1.66 2.63; O 77: -2.04 -2.22 0.57; O 130: 2.33 0.92 -0.36; O 137: 0.68 -2.05 -1.41; Zn 47: 0.78 2.21 -1.08; O 149: -2.25 0.80 -1.00; Zn 38: 1.85 -0.39 -1.77; O 81: 0.27 0.66 -2.50; O 139: 0.02 2.50 0.80; O 80: 1.05 -1.67 1.85; O 117: -0.54 -0.87 4.59; Zn 57: 1.11 -2.81 0.31; O 132: 1.60 0.83 3.24; O 152: -3.29 -1.54 3.53; In 27: -4.23 0.31 3.40; Zn 48: -1.29 0.51 5.71; O 154: -4.91 -0.26 1.46; In 35: -2.42 2.90 4.23; O 153: -1.92 -2.06 -2.68; In 0: -4.21 -2.14 0.91; In 24: -1.49 1.75 -3.17; O 84: -0.57 2.32 5.14; O 112: -1.16 -3.50 3.49; O 140: -0.83 3.40 -1.89", "atoms": [{"line": "O 1s of atom 139", "is": "the most changed O within 4 Å", "neighbours_(and_how_many_O_each_metal_has)": "Zn at 2.05 Å (5 O), In at 2.11 Å (4 O), In at 2.28 Å (6 O), In at 2.32 Å (4 O)", "from_the_defect_Å": 2.62, "in_the_perfect_film": "Zn at 2.00 Å (5 O), In at 2.12 Å (5 O), In at 2.23 Å (6 O), In at 2.35 Å (5 O)", "moved_from_there_Å": 0.08, "initial-state_shift_in_r²SCAN_eV": 0.14, "of_which_the_change_from_the_perfect_film_eV": 0.19, "shift_with_the_hole_eV": {"r²SCAN": 0.03, "LAK": 0.03, "HSE06": 0.04}}, {"line": "In 3d of atom 6", "is": "the nearest metal to an H on metal", "neighbours": "O at 2.00, 2.13, 2.25 and 2.32 Å; H at 1.80 and 2.36 Å; nearest metal Zn at 2.96 Å", "from_the_defect_Å": 1.8, "in_the_perfect_film": "O at 2.01, 2.07, 2.10, 2.24 and 2.35 Å; nearest metal Zn at 2.99 Å", "moved_from_there_Å": 0.05, "initial-state_shift_in_r²SCAN_eV": 0.21, "of_which_the_change_from_the_perfect_film_eV": 0.16, "shift_with_the_hole_eV": {"r²SCAN": 0.01, "LAK": 0.0, "HSE06": 0.02}}, {"line": "In 3d of atom 5", "is": "the nearest metal to an H on metal", "neighbours": "O at 2.14, 2.17, 2.25, 2.32 and 2.41 Å; H at 1.81 Å; nearest metal Zn at 3.06 Å", "from_the_defect_Å": 1.81, "in_the_perfect_film": "O at 2.14, 2.14, 2.16, 2.24, 2.32 and 2.44 Å; nearest metal Zn at 3.04 Å", "moved_from_there_Å": 0.09, "initial-state_shift_in_r²SCAN_eV": 0.11, "of_which_the_change_from_the_perfect_film_eV": -0.09, "shift_with_the_hole_eV": {"r²SCAN": -0.09, "LAK": -0.05, "HSE06": -0.11}}], "other_atoms_within_4_Å": {"columns": "the atom (and its neighbours), its distance from the defect in Å, its initial-state shift in r²SCAN, and the change in that from the perfect film, in eV", "rows": ["In 34 (5 O and 1 H, was 5 O) 1.82 0.12 0.01", "In 4 (4 O and 1 H, was 5 O) 2.22 0.13 0.33", "O 74 (In3) 2.42 -0.50 -0.06", "O 77 (In4) 2.49 0.21 0.06", "O 130 (InZn3) 2.53 -0.16 -0.16", "O 137 (InZn3) 2.58 -0.10 -0.18", "Zn 47 (5 O) 2.58 -0.25 -0.01", "O 149 (In3Zn) 2.59 0.24 0.00", "Zn 38 (4 O) 2.59 -0.02 0.02", "O 81 (In3Zn2, was In2Zn2) 2.60 -0.30 0.00", "O 80 (In2Zn2) 2.63 0.24 0.12", "O 117 (In2Zn2) 2.90 -0.27 -0.03", "Zn 57 (4 O) 3.04 0.15 0.09", "O 132 (In3Zn) 3.13 -0.21 0.00", "O 152 (In2Zn) 3.14 -0.06 -0.11", "In 27 (5 O) 3.41 -0.29 -0.08", "Zn 48 (4 O) 3.79 -0.10 -0.32", "O 154 (In3) 3.80 -0.21 0.00", "In 35 (6 O) 3.82 -0.49 -0.01", "O 153 (In2Zn2) 3.89 0.41 0.13", "In 0 (5 O) 3.91 0.07 -0.01", "In 24 (6 O) 3.91 0.36 0.06", "O 84 (In3Zn) 3.93 -0.01 -0.01", "O 112 (InZn3) 3.94 0.26 0.03", "O 140 (In2Zn2) 3.98 0.04 -0.08"]}, "initial-state_shifts_in_r²SCAN_of_the_cell's_89_O": {"mean_change_from_the_perfect_film_of_the_16_within_4_Å_eV": -0.01, "greatest_eV": {"here": 0.66, "at_the_same_sites_in_the_perfect_film": 0.64}, "number_over_+0.8_eV": {"here": 0, "at_the_same_sites_in_the_perfect_film": 0}}, "mean_seconds_for_one_hole_on_16_vCPUs,_with_the_last_two_starting_from_r²SCAN's_orbitals": {"the start in PBEsol": 170, "r²SCAN": 386, "LAK": 347, "HSE06": 1952}, "run_times": ["r²SCAN ground state, with core levels and field gradients, in VASP, 2 runs (162 to 163 atoms): 839 to 1,083 s each on 16 vCPUs (AMD EPYC).", "single points with a core hole in r²SCAN, then LAK, then HSE06, in VASP, 3 runs (163 atoms): 2,384 to 3,186 s each on 16 vCPUs (AMD EPYC, Intel Xeon).", "LAK ground state, with core levels and field gradients, in VASP (163 atoms): 1,027 s on 16 vCPUs (AMD EPYC).", "HSE06 ground state, with core levels and field gradients, in VASP (163 atoms): 3,637 s on 16 vCPUs (AMD EPYC)."]}